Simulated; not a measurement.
{"formula": "ZnBeSe2", "space_group": "Pmn2_1", "property": "electric field gradients and quadrupole couplings", "method": {"name": "r²SCAN", "program": "dft", "known_error": "In our tests on 74 crystals, 83 quadrupole couplings of various elements lay typically 10% from the measured ones, and within 25% four times in five, though small ones can be far off."}, "notes": ["The gradients are for atoms at rest. Vzz is the tensor's principal value of largest size. A coupling is the size of eQVzz/h, for the isotope's tabulated quadrupole moment Q (Stone, IAEA, INDC(NDS)-0833, 2021). A site's number counts its element's sites in the structure's order.", "The remaining notes are on the crystal's structure and ground state.", "The gap in r²SCAN is typically 20 to 30% too narrow, by our tests."], "caution": "Some of these results are doubtful; see the notes after them.", "structure": {"cell": {"a": 3.816, "b": 7.675, "c": 5.412}, "sites": [["Zn", "2a", 0, 0.1361, 0], ["Be", "2a", 0, 0.6157, 0.0029], ["Se", "2a", 0, 0.3917, 0.2704], ["Se", "2a", 0, 0.8602, 0.2243]], "relaxed_in": "r²SCAN", "starting_structure": "a calculated one from the Alexandria database"}, "values": {"sites": {"Zn": {"Vzz_1e21_V_per_m2": -0.5, "asymmetry": 0.56, "Vzz_axis": "at 56° to its shortest bond (to Se)", "isotope": "67Zn", "quadrupole_coupling_size_MHz": 1.46, "highest_NQR_line_MHz": 0.416}, "Be": {"Vzz_1e21_V_per_m2": -0.051, "asymmetry": 0.25, "isotope": "9Be", "quadrupole_coupling_size_MHz": 0.065, "highest_NQR_line_MHz": 0.033}, "Se1": {"Vzz_1e21_V_per_m2": -2.3, "asymmetry": 0.46}, "Se2": {"Vzz_1e21_V_per_m2": 2.68, "asymmetry": 0.81}}}, "ground_state": {"method": "r²SCAN", "program": "dft", "energy_above_hull_meV_per_atom": 20, "magnetic_order": "none"}, "notes_on_the_results": {"notes": ["Where the asymmetry is near 1, Vzz's sign and axis say little."]}, "run_times": {"this_property": ["r²SCAN single point with electric field gradients (8 atoms, 240 k-points): 14 s on 4 vCPUs (AMD EPYC)."]}}